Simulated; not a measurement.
{"formula": "Sc6Ni7Al16", "space_group": "Fm-3m", "property": "Bader charges", "method": {"name": "r²SCAN, with Bader's analysis of an all-electron density by linearised augmented plane waves (LAPW), on the structure that was relaxed by PAW", "program": "The DFT code, after a first analysis in the DFT code", "known_error": "LAPW is used since a first analysis by PAW showed a very flat density between the atoms. There a small change of the density can create, remove or multiply the electrons outside the atoms, and the DFT code warns that even a small error or strain can change an atom's charge by over 1 e. We give no figure for LAPW's own error, and these values are for one functional, one volume and one k-mesh, and for its default basis. A larger basis can still change or remove a faint maximum."}, "notes": ["Sites are numbered by element in the order of the structure's list, and are given only where an element's atoms differ by 0.05 e or more.", "A Bader charge is not an oxidation state: in a salt it's usually smaller, and in an alloy it also counts how the atoms share the space.", "Our own script averages the atoms' charges, and gives any maximum of the density on a bond between two like atoms of a non-metal or metalloid to those atoms.", "Electrons between the atoms, as in an electride, count as an atom's unless the density has a maximum there."], "caution": "The crystal's structure or ground state is in some doubt; see the notes after the results.", "structure": {"cell": {"a": 12.036}, "sites": [["Sc", "24e", 0.3034, 0, 0], ["Ni", "4a", 0, 0, 0], ["Ni", "24d", 0, 0.25, 0.25], ["Al", "32f", 0.1191, 0.1191, 0.1191], ["Al", "32f", 0.3328, 0.3328, 0.3328]], "relaxed_in": "r²SCAN", "starting_structure": "a calculated one from the Materials Project"}, "values": {"mean_charges_e": {"Sc": 1.37, "Ni": -3.32, "Al": 0.95}, "charges_of_unlike_sites_e": {"Ni1": -3.46, "Ni2": -3.3, "Al1": 1.13, "Al2": 0.77}, "mean_basin_volumes_Å3": {"Sc": 12.4, "Ni": 26.1, "Al": 11.1}, "electrons_outside_the_atoms_per_formula_unit": 0.11}, "ground_state": {"method": "r²SCAN", "program": "dft", "energy_above_hull_meV_per_atom": 12, "magnetic_order": "ferromagnetic", "kind_of_order_is_decided_in_this_method": false}, "notes_on_the_results": {"notes": ["The density has maxima away from the nuclei, whose 0.11 electrons per formula unit belong to no atom.", "The cell's one such maximum is faint: on the way to a nearby nucleus the density falls by only 0.32%. The charges of a formula unit's atoms add up to the electrons outside the atoms, and so depend on it too.", "No other run in this record confirms LAPW's figures.", "The LAPW run was spin-polarised, and its cell of 29 atoms ended with an absolute magnetisation of 2.46 μB, for the first analysis's 2.37. Its warning lost_moment compares with the moments that it began with.", "The remaining notes are on the crystal's structure and ground state.", "The magnetic order is undecided, since the lowest states are too close to rank with confidence. DFT often gives a metal weak moments that the real one lacks, so this one's may not be real."]}, "run_times": {"this_property": ["r²SCAN single point with Bader charges (29 atoms, 6×6×6 k-mesh, spin-polarised): 47 s on 16 vCPUs (AMD EPYC).", "r²SCAN all-electron LAPW single point with Bader charges (29 atoms, 6×6×6 k-mesh, spin-polarised): 8.5 min on 4 vCPUs (Intel Xeon).", "Together these used 46 vCPU-minutes."]}}